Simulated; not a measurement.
{"formula": "KGdMo2O8", "space_group": "P-1", "property": "magnetic ordering temperature, exchange couplings and magnons", "method": {"name": "r²SCAN fit to collinear orders' energies, with a classical Monte Carlo", "program": "The DFT code and UppASD 6.0.2", "known_error": "Our tests had too few crystals with such spins to give its error."}, "notes": ["These values belong to the calculated collinear order, which may well not be the real one, and another order would have others.", "The couplings are from the energies of collinear orders, with the relaxed crystal held. 17 runs were made, in cells of up to 48 atoms. The k-meshes have 16 to 30 points.", "The magnons are from linear spin-wave theory without anisotropy.", "The Curie–Weiss temperature is much rougher than an ordering temperature, and can have the wrong sign where couplings compete.", "A coupling's neighbours are the number of such pairs that an atom of its first site has, on average.", "With the same couplings, quantum spins S would have mean-field and Curie–Weiss temperatures (S + 1)/S times as large as these classical ones.", "The model leaves out the spins' dipolar energy, which matters where they order at a few kelvin.", "The remaining notes are on the crystal's structure and ground state.", "In a wide-gap oxide of Ti, V, Nb, Ta, Mo or W, the gap in r²SCAN is typically 0 to 15% below the measured edge of absorption, by our tests.", "r²SCAN can choose the wrong magnetic order, or give one to a crystal that really has none."], "caution": "Some of these results are doubtful; see the notes after them.", "structure": {"cell": {"a": 5.286, "b": 6.914, "c": 10.677, "alpha": 93.98, "beta": 103, "gamma": 112.46}, "sites": [["K", "2i", 0.19, 0.3055, 0.0567], ["Gd", "2i", 0.3075, 0.1866, 0.4382], ["Mo", "2i", 0.0424, 0.4279, 0.6714], ["Mo", "2i", 0.4249, 0.0618, 0.7832], ["O", "2i", 0.0544, 0.3573, 0.306], ["O", "2i", 0.175, 0.0595, 0.6295], ["O", "2i", 0.2387, 0.4102, 0.8185], ["O", "2i", 0.2544, 1.0018, 0.9042], ["O", "2i", 0.2727, 0.8124, 0.4147], ["O", "2i", 0.2827, 0.4831, 0.5679], ["O", "2i", 0.2882, 0.6945, 0.1579], ["O", "2i", 0.4301, 0.1267, 0.2493]], "relaxed_in": "r²SCAN", "starting_structure": "a calculated one from the Materials Project"}, "values": {"neel_temperature_K": 0.25, "mean_field_temperature_K": 0.93, "curie_weiss_temperature_K": -1.2, "model_keeps_the_order": true, "magnon_bandwidth_meV": 0.057, "fastest_magnon_speed_km_per_s": 0.027, "slowest_magnon_speed_km_per_s": 0.01, "mean_spins_with_what_they_induce_μB": {"Gd": 7.0}, "chief_couplings": [{"pair": "Gd–Gd", "distance_Å": 3.87, "neighbours": 1, "spins": "opposed", "J_meV": -0.17}, {"pair": "Gd–Gd", "distance_Å": 3.98, "neighbours": 2, "spins": "opposed", "J_meV": -0.04}, {"pair": "Gd–Gd", "distance_Å": 5.29, "neighbours": 2, "spins": "parallel", "J_meV": -0.01}, {"pair": "Gd–Gd", "distance_Å": 6.56, "neighbours": 1, "spins": "opposed", "J_meV": -0.02}, {"pair": "Gd–Gd", "distance_Å": 6.91, "neighbours": 4, "spins": "parallel", "J_meV": 0.0}, {"pair": "Gd–Gd", "distance_Å": 9.02, "neighbours": 1, "spins": "opposed", "J_meV": 0.0}]}, "ground_state": {"method": "r²SCAN", "program": "dft", "energy_above_hull_meV_per_atom": 0, "magnetic_order": "antiferromagnetic", "kind_of_order_is_decided_in_this_method": false}, "notes_on_the_results": {"notes": ["They are fitted to E = −Σ J e·e over pairs of unit vectors, so a positive J favours parallel spins. There are 8 couplings, out to 9.0 Å, which take in those of longer bonds. The fit has no separate term for one bond within that reach. The fit misses the energies by 0.00 meV per spin, where those energies span 0.28 meV per spin.", "All of one atom's couplings add up to: Gd +0.24 meV. In such a sum each counts as positive where it favours this order. In the model, parallel spins lie 0.28 meV per spin above this order, with the structure held.", "In the model this order is stable against every small turn, so no spiral, canting or other order lies lower.", "In one direction its order has next to no stiffness, since its layers or chains are hardly coupled or since couplings cancel, and a lone layer or chain of such spins never quite orders. So the Monte Carlo's figure is only an estimate: the temperature at which the order spreads across the finite sample that was simulated, or across one of its layers. Whether and where the real crystal orders would depend on its anisotropy and on quantum fluctuations, which are left out.", "The remaining notes are on the crystal's structure and ground state.", "The magnetic order is undecided, since the lowest states are too close to rank with confidence."]}, "run_times": {"this_property": ["r²SCAN single point, 17 runs (spin-polarised): from 15 s (24 atoms, 30 k-points) to 36 s (48 atoms, 18 k-points) on 16 vCPUs (AMD EPYC), summing to 7.5 min.", "UppASD, classical Heisenberg Monte Carlo temperature scan with the model's ground state and spin waves (2 spins and 11 couplings per cell, supercells of some thousands of spins): 22 s on 16 vCPUs (Intel Xeon).", "Together these used 2.1 vCPU-hours."]}}